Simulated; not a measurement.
{"formula": "YGa3(BO3)4", "space_group": "R32", "property": "piezoelectric response", "method": {"name": "r²SCAN, from the Berry phases and stresses of strained cells, the Born charges and the vibrations at Γ, at 0 K", "program": "dft", "known_error": "In our tests of r²SCAN on three crystals like wurtzite, d₃₃ was 2 to 20% from the measured one, and a soft crystal's coefficients, or those whose electrons' and atoms' parts largely cancel, can be much further off."}, "notes": ["The coefficients are the independent ones of one domain, in Voigt's notation, with x along a and y in the plane of a and b. e is for a held strain, and d for a free crystal. Both change sign in the inverted crystal.", "The remaining notes are on the crystal's structure and ground state.", "The gap in r²SCAN is typically 20 to 30% too narrow, by our tests."], "values": {"largest_longitudinal_e_C_per_m2": 0.94, "largest_longitudinal_d_pC_per_N": 7.5, "largest_shear_d_pC_per_N": 16.8, "size_of_hydrostatic_d_pC_per_N": 0.0, "largest_longitudinal_g_mV_m_per_N": 65.1, "largest_thickness_coupling_k2_percent": 2.4, "largest_shear_thickness_coupling_k2_percent": 11.9, "largest_clamped_film_e31f_C_per_m2": 1.59, "largest_harvesting_figure_GPa": 25.5, "e_C_per_m2": {"e11": 0.94, "e14": -0.32}, "d_pC_per_N": {"d11": 7.5, "d14": -11.1}, "elastic_constants_GPa": {"C11": 370, "C12": 213, "C13": 109, "C33": 248, "C44": 57.1, "C14": 20.8}}, "structure": {"cell": {"a": 9.45, "c": 7.433}, "sites": [["Y", "3a", 0, 0, 0], ["Ga", "9d", 0.5511, 0, 0], ["B", "3b", 0, 0, 0.5], ["B", "9e", 0.4465, 0, 0.5], ["O", "9e", 0.5919, 0, 0.5], ["O", "9e", 0.8543, 0, 0.5], ["O", "18f", 0.0272, 0.2123, 0.1832]], "relaxed_in": "r²SCAN", "starting_structure": "a calculated one from the Materials Project"}, "ground_state": {"method": "r²SCAN", "program": "dft", "energy_above_hull_meV_per_atom": 5, "magnetic_order": "none"}, "notes_on_the_results": {"notes": ["The longitudinal e is largest in size along a, at +0.94 C/m². Of that, −0.26 comes from the electrons with the atoms held, and +1.20 from the atoms' shifts, to which the vibration at 104 cm⁻¹ (55% Y, 22% Ga and 22% O, by kinetic energy) gives +0.80.", "A plate's most nearly longitudinal thickness vibration has a coupling k² of up to 2.4%, with the plate's normal along a. Along it, the static permittivity with the cell held is 11.0, and the stiffness against stretching is 370 GPa. A shear thickness vibration's k² is up to 11.9%, with the normal along (x, y, z) = (0.00, −0.97, 0.24). Its motion is along (x, y, z) = (1.00, 0.00, 0.00), with an e of 0.96 C/m² in size and a stiffness at zero field of 67.6 GPa. The static permittivity along that normal is 11.5.", "In a film that its substrate holds in the plane, the transverse coefficient e₃₁,f, which is the charge on its faces for a stretch in the plane, is up to 1.59 C/m² in size, with the film's normal along a. With that normal, e₃₁,f is −1.59 C/m² for a stretch along (x, y, z) = (0.00, 0.96, 0.27), against −0.17 for one across that. Of the −1.59, +0.40 comes from the electrons with the atoms held, and −1.99 from the atoms' shifts, to which the vibration at 104 cm⁻¹ (55% Y, 22% Ga and 22% O, by kinetic energy) gives −1.34. The harvesting figure e₃₁,f²/ε is up to 25.5 GPa, with the normal along a, where the film's relative permittivity is 11.3.", "In size, the largest longitudinal d is 7.5 pC/N, along a. The largest voltage coefficient g of a plate with electrodes on its faces, which is d over the free crystal's permittivity, both along its normal, is 65.1 mV m/N, along a. The largest shear coefficient of any cut is 16.8 pC/N in size, with the field along (x, y, z) = (0.00, −0.95, 0.31), and the shear in a plane that contains the field. The crystal isn't polar, so an equal pressure on all sides gives no polarisation."]}, "run_times": {"this_property": ["r²SCAN DFPT Γ-point phonons, permittivity and Born charges with their ground state (20 atoms, 54 k-points, further k-points of its own for the field's response): 78 s on 4 vCPUs (AMD EPYC 9R45).", "r²SCAN single point with Berry-phase polarisation, 5 runs (20 atoms, 5×5×5 k-mesh): 15 to 27 s each on 4 vCPUs (AMD EPYC), summing to 2.0 min.", "Together these used 13 vCPU-minutes."]}}